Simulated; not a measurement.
{"formula": "SnTe3O8", "space_group": "Ia-3", "property": "point defect", "of": {"defect": "interstitial Sn"}, "method": {"name": "r²SCAN supercell at one k-point, searched from several starting structures in PBEsol, corrected for its size, and set against HSE06's band edges", "program": "VASP 6.6.1, with our DFT code for the band edges and the permittivity, and pydefect 0.10.1 for the correction"}, "notes": ["The band edges are HSE06's, by our DFT code, 4.7 eV apart. Aligned by the mean electrostatic potential, HSE06's valence-band top lies 0.57 eV below r²SCAN's, and its conduction-band bottom 0.26 eV above r²SCAN's, whose gap is 3.82 eV with the supercell's settings. These values leave out spin–orbit coupling, which narrows the ground state's gap by 0.05 eV. Unless it is said below, a deep level stays put while those edges move, so its depth changes by that edge's shift.", "Each charge's spin was chosen at a k-point that splits degenerate levels, and in PBEsol unless another came close there, so a higher one may be the true one. Only its likeliest places were calculated, so a lower one may have been missed. Only the nearest neighbours are listed, so longer bonds may be left out.", "The remaining notes are on the crystal's structure and ground state.", "The gap in r²SCAN is typically 20 to 30% too narrow, by our tests."], "caution": "Some of these results are doubtful; see the notes after them.", "structure": {"cell": {"a": 11.256}, "sites": [["Sn", "8a", 0, 0, 0], ["Te", "24d", 0.2024, 0, 0.25], ["O", "16c", 0.1662, 0.1662, 0.1662], ["O", "48e", 0.0674, 0.1391, 0.5966]], "relaxed_in": "r²SCAN", "starting_structure": "a measured one from the Crystallography Open Database"}, "values": {"stable_charges": null, "transition_levels": null, "formation_energy_with_fermi_level_at_valence_band_top_eV": null, "formation_energy_with_fermi_level_in_mid_gap_eV": null}, "ground_state": {"method": "r²SCAN", "program": "our DFT code", "energy_above_hull_meV_per_atom": 0, "magnetic_order": "none"}, "notes_on_the_results": {"notes": ["Charges from +4 to 0 were calculated, in a supercell of 48 atoms whose images lie 9.7 Å apart. There, at one mean-value k-point, away from Γ, VASP relaxed 19 defect structures with PBEsol, and then, with r²SCAN, the best at each charge that the defect held. A relaxation stops, often at its first step in the second functional, once it is predicted to gain under 4 meV more in the first or 8 meV in the second, and that gain is counted. One that runs out of steps may have up to 50 meV left. The size correction (after Kumagai and Oba) uses a static permittivity of 64.", "The defect's levels aren't settled, since at a charge of +4, +3 and 0 the whole cell rearranged. Started from the same rearrangement, the perfect supercell gains nothing that matters in PBEsol, so the rearrangement is the defect's own, and reaches too far for this cell.", "The study goes on without counting those runs of the defect, so none of the numbers below is settled. As the Fermi level rises through the gap, the defect's charge goes from +4 to +2, then 0. (+4/+2) lies 2.38 eV above the valence-band top and 2.27 eV below the conduction-band bottom. It takes more than one electron at once (negative U), and there the charge +3 lies 0.50 eV higher. (+2/0) lies 2.93 eV above the valence-band top and 1.72 eV below the conduction-band bottom. It takes more than one electron at once, but there the charge +1 lies 0.06 eV higher, so near that a negative U isn't shown.", "At a charge of +2, it has 5 O at 2.16 to 2.58 Å, and 2 O atoms have moved 0.6 to 0.8 Å away from it. At a charge of +4, it has 6 O at 2.02 to 2.26 Å. At a charge of 0, it has 2 O at 2.01 to 2.17 Å, and one Te atom has moved 1.1 Å away from it.", "Formation energy, not settled: 3.93 eV with the Fermi level in mid-gap (−5.38 eV at the valence-band top and 5.25 eV at the conduction-band bottom), under the conditions of growth that favour the defect most, with a chemical potential, counted from the element at 0 K, of −2.37 eV for Sn, in equilibrium with elemental Te and solid SnO₂ from the Materials Project. Under the conditions that favour it least, it costs 1.22 eV more. Where the energy is below zero, the defect would form until it had moved the Fermi level.", "At a charge of 0 the defect can capture a hole from the valence-band top, which frees 2.87 eV. Its luminescence isn't settled, since its levels aren't, so these numbers are only for information. The atoms then move, by 18.7 amu^½ Å in mass-weighted distance, and give 1.11 eV to phonons, so the emission peaks at 1.76 eV. Of that relaxation, 0.42 eV is the correction for the cell's size, mostly for the ions' polarisation beyond it. The motion and its forces are only those within the cell. By the forces that set off that motion, the phonons' mean energy is 31 meV, and so the Huang–Rhys factor is 36. That makes the band 0.44 eV wide at half its height in the cold, and 0.60 eV at 300 K. The two states' parabolas cross 0.70 eV up, which is the classical barrier to capture without light. Any error in HSE06's gap passes into these energies. This capture is at the level (+1/0), 2.87 eV above the valence-band top and 1.78 eV below the conduction-band bottom. That isn't among the levels above, since the state at a charge of +1 misses being stable by 0.06 eV where it comes nearest. In that state, with one unpaired electron and 62% of the atoms' spin on one Sn, one Te and one O, it has 3 O at 1.99 to 2.35 Å, and one Te atom has moved 1.6 Å away from it.", "At a charge of +4, +3, +2 and 0 at least one starting structure didn't settle, or rearranged the whole cell, and is left out. No run was made at a negative charge, since the search stops where PBEsol shows no level of the defect's own for more electrons, so such a state isn't ruled out.", "These further numbers aren't settled. States at a charge of +4, +3 and 0 aren't counted, since the whole cell rearranged. If they are counted, then by r²SCAN's own states, at +4, +3, +2, +1 and 0, (+4/+2) lies 2.05 eV below the conduction-band bottom, (+2/0) lies 1.85 eV below the conduction-band bottom and the uncounted state at a charge of +3 misses being stable by 0.21 eV. The formation energy in mid-gap is then 3.49 eV, under the conditions of growth that favour the defect most."], "on_the_method": {"known_error": "This sort of defect wasn't checked systematically, but donors' levels deeper than 0.1 eV were 0.4 eV from measured ones on average, and anion vacancies' 0.6 eV; formation energies were 0.5 eV off for Schottky and Frenkel pairs, nearly all in halides, and a like calculation of neutral oxygen vacancies was 0.8 eV off."}}, "run_times": {"this_property": ["Our DFT code, r²SCAN single point (48 atoms, 3×3×3 k-mesh): 22 s on 4 vCPUs (Intel Xeon).", "Our DFT code, HSE06 single point (48 atoms, 2×2×2 k-mesh): 2.0 min on 16 vCPUs (Intel Xeon).", "Our DFT code, r²SCAN single point with band energies (48 atoms, 3×3×3 k-mesh, bands at 4 k-points): 21 s on 16 vCPUs (AMD EPYC).", "Our DFT code, r²SCAN DFPT Γ-point phonons, permittivity and Born charges with their ground state (48 atoms, 3×3×3 k-mesh, further k-points of its own for the field's response): 3.2 min on 16 vCPUs (AMD EPYC).", "pydefect, finite-size charge corrections, 22 runs: 2 to 4 s each on 4 vCPUs (AMD EPYC), summing to 56 s.", "Its runs, timed or not, include those on the perfect crystal, and any on an element, but not those behind its hull of competing phases."]}}